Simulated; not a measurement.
{"formula": "AgBiW2O8", "space_group": "I-4", "property": "lattice thermal conductivity", "of": {"temperature_K": 600}, "method": {"name": "the phonons' Boltzmann equation with three-phonon, four-phonon and isotope scattering, and wave-like tunnelling between branches, on forces from r²SCAN", "program": "The DFT code, phono3py 4.13 and FourPhonon 1.3, with our own scripts for the force constants", "known_error": "In our tests near 300 K, some in PBEsol, crystals that were too anharmonic for this method or had imaginary modes came out at 0.3 to 4 times the measured value."}, "notes": ["The crystal is taken as perfectly ordered, and any mixing of its elements on one kind of site, as in a solid solution, would usually lower the conductivity, and greatly if their masses differ widely.", "An element's sites are numbered in the order in which the structure lists them.", "Wavevectors q are in the reciprocal axes of the conventional cell.", "The vibrations are calculated without spin–orbit coupling, which can shift them with such heavy atoms.", "The remaining notes are on the crystal's structure and ground state.", "r²SCAN puts Cu's and Ag's filled d levels too high, so such a compound's gap is typically 0.8 to 1.5 eV too narrow, and can close.", "With spin–orbit coupling a gap in r²SCAN is usually too narrow, so it needn't be nearer the real one than the gap without."], "caution": "Some of these results are doubtful; see the notes after them.", "structure": {"cell": {"a": 5.311, "c": 11.467}, "sites": [["Ag", "2a", 0, 0, 0], ["Bi", "2c", 0, 0.5, 0.25], ["W", "2b", 0, 0, 0.5], ["W", "2d", 0, 0.5, 0.75], ["O", "8g", 0.1457, 0.237, 0.4116], ["O", "8g", 0.1592, 0.7371, 0.8331]], "relaxed_in": "r²SCAN", "starting_structure": "a calculated one from the Open Quantum Materials Database"}, "values": {"conductivity_W_per_m_K": null}, "ground_state": {"method": "r²SCAN", "program": "dft", "energy_above_hull_meV_per_atom": 11, "magnetic_order": "none"}, "notes_on_the_results": {"notes": ["The conductivity isn't settled, since at 600 K the calculated widths of its phonons are on average 16.4% of their frequencies, counting none as over 100%, and we trust this perturbation theory only up to 8%. Without four-phonon scattering, whose calculated rates are unsure once they are so high, the mean width would be 10.6%. The fitted force constants give no imaginary phonon.", "The solution itself came to 0.93 W/(m K), as a mean over directions. That and the figures below may be far off, and count as no values. In our tests, crystals that were too anharmonic mostly came out at 0.4 to 0.9 times their measured conductivities, but CuI at 4 times. The force constants were fitted to the forces in 118 randomly displaced supercells, with Born charges found by perturbation theory with r²SCAN.", "By direction, the solution came to 0.95 W/(m K) in the plane of a and b, and 0.91 along c.", "The heat capacity is 2.83 MJ/(m³ K). In displacements as large as classical thermal motion's, the cubic forces are 21% of the harmonic ones. The strongest bonds set that figure, which says little of a loosely held atom. Over all the modes, most of which carry little heat, the phonons' widths are on average 16.4% of their frequencies, and would be 10.6% without four-phonon scattering. Four-phonon collisions make 28% of the scattering of those that carry the heat.", "Half of the heat is carried by phonons below 49 cm⁻¹, and nine tenths below 344, in a spectrum that reaches 903 and whose widest gap runs from 420 to 732. Half is carried by free paths of over 0.63 nm, in modes that hold 3.0% of the heat capacity. Half is carried by phonons that are faster than 1.7 km/s, and half by those that live longer than 0.55 ps. These medians follow whichever modes still carry the heat, so more scattering can raise them.", "By frequency, in steps of 50 cm⁻¹ from zero, the shares of the heat are 51, 13, 4, 5, 7, 7, 5 and 5%, with 5% above 400. By branch, counted from the lowest at each wavevector, the first 6 carry 17, 22, 14, 1, 2 and 2%, and the other 30 together 41%.", "These are the 8 modes with the largest shares of the heat on this mesh of 810 wavevectors, each with its number of equivalent wavevectors, its frequency, speed and lifetime, and their joint share: branch 3 at q = (1/9, 0, 0), ×4, 28 cm⁻¹, 4.0 km/s, 2.8 ps, 4.2%; branch 3 at q = (1/9, 0, 1/5), ×8, 34 cm⁻¹, 3.5 km/s, 1.6 ps, 3.1%; branch 2 at q = (1/9, 0, 0), ×4, 14 cm⁻¹, 2.6 km/s, 3.9 ps, 2.5%; branch 3 at q = (0, 0, 1/5), ×2, 21 cm⁻¹, 3.6 km/s, 4.3 ps, 2.0%; branch 2 at q = (1/9, 0, 1/5), ×8, 19 cm⁻¹, 2.1 km/s, 3.1 ps, 2.0%; branch 2 at q = (1/9, 1/9, 0), ×4, 18 cm⁻¹, 2.4 km/s, 4.2 ps, 1.9%; branch 1 at q = (1/9, 0, 1/5), ×8, 15 cm⁻¹, 1.7 km/s, 4.3 ps, 1.9%; branch 1 at q = (1/9, 0, 0), ×4, 12 cm⁻¹, 1.7 km/s, 6.8 ps, 1.8%. The modes nearest Γ also stand for the longer waves that the mesh misses, so their shares, and those of the lowest frequencies, depend on the mesh. The four-phonon rates are sampled at random, so the lifetime and share of a mode that is scattered mostly that way can be far off.", "It would be 13% higher without four-phonon scattering, the same with one isotope of each element, and the same by relaxation times, which treat every collision as resisting the flow. Tunnelling between modes gives 72% of it, or 0.67 W/(m K), which is left out of the shares of the heat above. Our own correction for the longest sound waves, which phono3py's mesh samples poorly, gives 3% of the conductivity. In grains of 100 nm, whose walls scatter every phonon, it is 0.92 W/(m K), or 99% as much. That includes 0.67 W/(m K) of tunnelling, which was calculated again with the walls' scattering added to the modes' widths. Of the heat in those grains, tunnelling aside, half is carried below 52 cm⁻¹ and nine tenths below 346, and the lowest three branches carry 51%. With tunnelling, the conductivity within such a grain is 0.94 W/(m K) along a, 0.94 along b and 0.90 along c. Tunnelling isn't calculated again for the mean values without four-phonon scattering and with one isotope of each element, but is held at 0.67 W/(m K).", "By the fitted force constants, the lowest optical mode at Γ is 56 cm⁻¹, moving the atoms mostly along c, with 53% of its kinetic energy on W (49% on W1), 24% on Bi and 17% on O (15% on O1); and the lowest mode of the waves that double the cell, at the zone-boundary point q = (0, 0, 1), is 32 cm⁻¹, moving the atoms mostly perpendicular to c, with 44% of its kinetic energy on W (29% on W2 and 14% on W1), 37% on Bi and 17% on O (10% on O2). Under 40 cm⁻¹ the fit can be off by tens of cm⁻¹, and can hide a weak instability. A mode can be low because its atoms are heavy, so these shares needn't show which atom is held most loosely.", "At 600 K its phonons are strongly damped. Heat then also shifts their frequencies, which is left out, and can change the value by a third or more.", "A separate calculation of its harmonic spectrum, by frozen waves, found no imaginary mode at its own wavevectors.", "The remaining notes are on the crystal's structure and ground state.", "The crystal lies 11 meV per atom above another structure of this formula, one from the Materials Project in space group C2/m."]}, "run_times": {"this_property": ["Drawing of randomly displaced supercells: 2 s on 4 vCPUs (AMD EPYC).", "r²SCAN single point, 102 runs: from 9 s (36 atoms, 4 k-points) to 26 s (48 atoms, 2×2×2 k-mesh) on 4 vCPUs (AMD EPYC), summing to 30 min.", "r²SCAN single point, 20 runs: from 7 s (60 atoms, 6 k-points) to 22 s (60 atoms, 12 k-points) on 16 vCPUs, summing to 3.7 min.", "r²SCAN DFPT permittivity and Born charges with their ground state (12 atoms, 5×5×5 k-mesh, further k-points of its own for the field's response): 11 s on 16 vCPUs (Intel Xeon).", "phono3py and FourPhonon, phonon Boltzmann transport with three-phonon scattering and randomly sampled four-phonon processes, after a fit of force constants to given forces (12 atoms, 810 three-phonon q-points): 3.2 min on 16 vCPUs (AMD EPYC).", "Together these used 3.9 vCPU-hours."]}}